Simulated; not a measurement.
{"formula": "CdTe", "space_group": "Fm-3m", "property": "lattice thermal conductivity", "of": {"temperature_K": 300}, "method": {"name": "harmonic phonons by finite displacements in r²SCAN+rVV10", "program": "Our DFT code for the forces and phonopy 4.13 for the interpolation, with our own scripts for the force constants and sums", "known_error": "In our tests of r²SCAN, 11 of 136 crystals with a measured structure had an imaginary mode, and in 7 crystals whose lowest mode was at 20i to 73i cm⁻¹, VASP's lay within 9 cm⁻¹ of it."}, "notes": ["The electrons are smeared by 0.15 eV, which weakens any anomaly that comes from the Fermi surface.", "In a metal an imaginary mode can depend on the functional: in our test on a compound without moments, one of about 70i cm⁻¹ in r²SCAN was a real 75 in PBEsol.", "The k-points can move a metal's low modes far: in our tests a denser mesh raised one by half in one metal, and made a large imaginary one real in another.", "The values leave out spin–orbit coupling."], "values": {"conductivity_W_per_m_K": null}, "structure": {"cell": {"a": 6.044}, "sites": [["Cd", "4a", 0, 0, 0], ["Te", "4b", 0.5, 0.5, 0.5]], "relaxed_in": "r²SCAN+rVV10", "starting_structure": "a calculated one from the Materials Project"}, "ground_state": {"method": "r²SCAN+rVV10", "program": "our DFT code", "energy_above_hull_meV_per_atom": 119, "magnetic_order": "none"}, "notes_on_the_results": {"notes": ["No conductivity was calculated, since the Boltzmann equation needs every phonon to be real.", "There are imaginary modes at 2 of the 8 wavevectors that were calculated. The lowest calculated mode is 24i cm⁻¹ at L. It has 100% of its kinetic energy on Te, and moves the atoms mostly across the wavevector. Te moves furthest. So the crystal, as calculated, would probably distort at 0 K, unless zero-point motion prevents it. Heat can make such a structure stable, which harmonic phonons can't show.", "The remaining notes are on the crystal's structure and ground state.", "The crystal lies 119 meV per atom above another structure of this formula, a measured one (COD 9008840) in space group F-43m."]}, "run_times": {"this_property": ["Our DFT code, r²SCAN+rVV10 single point, 2 runs (2 atoms): 9 s (16×16×16 k-mesh) and 19 s (24×24×24 k-mesh) on 4 vCPUs (AMD EPYC).", "Our DFT code, r²SCAN+rVV10 single point, 13 runs: from 20 s (2 atoms, 16×16×16 k-mesh) to 2.8 min (8 atoms, 3,456 k-points) on 16 vCPUs (AMD EPYC), summing to 14 min.", "phonopy, phonon spectrum and thermal properties from given force constants (2 atoms): 1 s on 4 vCPUs (AMD EPYC).", "phonopy, phonon density of states from given force constants (2 atoms): 2 s on 4 vCPUs (AMD EPYC).", "Together these used 3.9 vCPU-hours."]}}